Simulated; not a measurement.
{"formula": "K4CdF6", "space_group": "R-3c", "property": "band gap", "method": {"name": "HSE06, without phonons or spin–orbit coupling, but for the values that name the coupling", "program": "dft"}, "notes": ["Coordinates of k are in the reciprocal axes of the conventional cell."], "structure": {"cell": {"a": 10.254, "c": 12.729}, "sites": [["K", "6a", 0, 0, 0.25], ["K", "18e", 0.3643, 0, 0.25], ["Cd", "6b", 0, 0, 0], ["F", "36f", 0.027, 0.1882, 0.3975]], "relaxed_in": "r²SCAN", "starting_structure": "a calculated one from the Alexandria database"}, "values": {"band_gap_eV": 6.83, "gap_type": "indirect", "valence_top_at": "zone-boundary point k = (0, 0.5, 1)", "conduction_bottom_at": "Γ", "least_direct_gap_eV": 6.95, "least_direct_gap_at": "Γ", "band_gap_with_spin_orbit_eV": 6.83}, "ground_state": {"method": "r²SCAN", "program": "dft", "energy_above_hull_meV_per_atom": 4, "band_gap_eV": 5.53, "magnetic_order": "none"}, "notes_on_the_results": {"notes": ["Spin–orbit coupling doesn't change the gap in r²SCAN on this structure, and so is taken not to change HSE06's."], "on_the_method": {"known_error": "In our tests on 19 halides to which it gave over 6 eV, HSE06 was 2 eV narrower than the measured gap on average."}}, "run_times": {"this_property": ["HSE06 single point with band energies (22 atoms, 3×3×3 k-mesh, bands at 3 k-points): 37 s on 16 vCPUs (Intel Xeon).", "r²SCAN+SOC single point with band energies (22 atoms, 32 k-points, with a search for the band edges over many further k-points): 23 s on 16 vCPUs (Intel Xeon).", "Together these used 16 vCPU-minutes.", "Of these, the runs added for a study of the band edges with spin–orbit coupling (methods run: r²SCAN+SOC) used 6.1 vCPU-minutes.", "A calculation may also rest on runs that weren't added for it."]}}